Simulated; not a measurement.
{"formula": "C18H9BF10N2", "space_group": "P-1", "property": "Bader charges", "method": {"name": "r²SCAN+rVV10, with Bader's analysis of the density", "program": "our DFT code", "known_error": "In our tests on over 100 crystals, our DFT code's and VASP's mean charges of an element differed by 0.01 e in the median, and by about 0.3 e at most, in perchlorates, where our DFT code's match a calculation with all the electrons."}, "notes": ["Sites are numbered by element in the order of the structure's list, and are given only where an element's atoms differ by 0.05 e or more.", "A Bader charge is not an oxidation state: in a salt it's usually smaller, and in an alloy it also counts how the atoms share the space.", "Our own script averages the atoms' charges, and gives any maximum of the density on a bond between two like atoms of a non-metal or metalloid to those atoms.", "The remaining notes are on the crystal's structure and ground state.", "In a crystal of molecules, the gap in r²SCAN+rVV10 was typically 35 to 45% narrower than by G₀W₀ in our tests."], "structure": {"cell": {"a": 8.215, "b": 10.046, "c": 10.324, "alpha": 99.33, "beta": 91.87, "gamma": 108.49}, "sites": [["C", "2i", 0.0092, 0.049, 0.2825], ["C", "2i", 0.0372, 0.6707, 0.1684], ["C", "2i", 0.0534, 0.1738, 0.3717], ["C", "2i", 0.0925, 0.0392, 0.1659], ["C", "2i", 0.101, 0.6617, 0.0456], ["C", "2i", 0.1215, 0.6397, 0.2718], ["C", "2i", 0.1835, 0.2962, 0.3467], ["C", "2i", 0.221, 0.1563, 0.143], ["C", "2i", 0.2464, 0.6212, 0.0291], ["C", "2i", 0.2682, 0.6003, 0.2614], ["C", "2i", 0.3204, 0.1594, 0.0251], ["C", "2i", 0.3267, 0.593, 0.137], ["C", "2i", 0.3283, 0.7153, 0.6186], ["C", "2i", 0.3784, 0.8396, 0.7126], ["C", "2i", 0.3912, 0.0599, 0.4143], ["C", "2i", 0.4134, 0.6962, 0.5065], ["C", "2i", 0.4456, 0.1865, 0.5053], ["C", "2i", 0.4801, 0.0469, 0.3037], ["H", "2i", -0.0098, 0.1826, 0.4613], ["H", "2i", 0.0575, 0.9415, 0.094], ["H", "2i", 0.0915, 0.0437, 0.6979], ["H", "2i", 0.1663, 0.4277, 0.5045], ["H", "2i", 0.2613, 0.063, 0.9522], ["H", "2i", 0.3268, 0.2524, 0.9809], ["H", "2i", 0.3618, 0.3654, 0.2186], ["H", "2i", 0.4528, 0.1654, 0.0515], ["H", "2i", 0.4882, 0.5348, 0.3535], ["B", "2i", 0.3587, 0.5595, 0.3871], ["N", "2i", 0.2315, 0.4232, 0.4237], ["N", "2i", 0.2626, 0.2797, 0.2334], ["F", "2i", 0.0193, 0.6883, 0.944], ["F", "2i", 0.0546, 0.65, 0.3891], ["F", "2i", 0.1048, 0.2923, 0.8159], ["F", "2i", 0.1862, 0.6117, 0.6403], ["F", "2i", 0.2562, 0.9501, 0.4327], ["F", "2i", 0.3035, 0.6052, 0.9096], ["F", "2i", 0.2917, 0.8521, 0.819], ["F", "2i", 0.3552, 0.1913, 0.6114], ["F", "2i", 0.4305, 0.9271, 0.2137], ["F", "2i", 0.4663, 0.5526, 0.1155]], "relaxed_in": "r²SCAN+rVV10", "starting_structure": "a measured one from the Crystallography Open Database"}, "values": {"mean_charges_e": {"C": 0.37, "H": 0.09, "B": 2.04, "N": -1.41, "F": -0.68}, "charges_of_unlike_sites_e": {"C1": -0.02, "C2": 0.61, "C3": 0.0, "C4": 0.02, "C5": 0.61, "C6": 0.53, "C7": 1.11, "C8": 0.44, "C9": 0.62, "C10": -0.29, "C11": -0.01, "C12": 0.53, "C13": 0.54, "C14": 0.6, "C15": 0.6, "C16": -0.33, "C17": 0.54, "C18": 0.62, "H1": 0.11, "H2": 0.07, "H3": 0.1, "H4": 0.46, "H5": 0.06, "H6": 0.07, "H7": 0.48, "H8": 0.06, "H9": -0.61, "N1": -1.49, "N2": -1.33}, "mean_basin_volumes_Å3": {"C": 8.8, "H": 5.9, "B": 2.2, "N": 13.3, "F": 14.9}}, "ground_state": {"method": "r²SCAN+rVV10", "program": "our DFT code", "energy_above_hull_meV_per_atom": 439, "magnetic_order": "none"}, "notes_on_the_results": {"notes": ["The remaining notes are on the crystal's structure and ground state.", "Its volume ends 6% smaller than in the measured structure from which it began. The calculation leaves out thermal and zero-point expansion."]}, "run_times": {"this_property": ["Our DFT code, r²SCAN+rVV10 single point with Bader charges (80 atoms, 60 k-points): 2.5 min on 16 vCPUs (Intel Xeon)."]}}